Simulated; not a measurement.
{"title": "The residual resistivity of CoAl (CsCl type) with vacancies on sites of Al, 6.1 for each 100 of all its sites, which is 12% of its Al sites", "composition, at.%": {"Co": 53.3, "Al": 46.7}, "the perfect crystal": "CoAl (CsCl type), Pm-3m (221)", "series": ["The residual resistivity of CoAl (CsCl type) with vacancies on sites of Al", "The residual resistivity of CoAl (CsCl type) with defects, about 6 for each 100 of all the crystal's sites", "The residual resistivity of aluminides with vacancies on sites of Al, about 6 for each 100 of all the crystal's sites"], "method": "The Kubo–Greenwood formula, summed by our own script on the levels and velocities of plane-wave PAW DFT in VASP 6.6.1, in PBEsol, r²SCAN and LDA, all on structures that PBEsol relaxed at 400 eV on 2×2×2 k-points. Each method has one self-consistent run on each cell, on 8 other inequivalent k-points, at 400 eV, with a Gaussian smearing of 0.1 eV and the PBE PAW datasets Al and Co. The moments are collinear and began parallel, but were free to turn over, and no other magnetic order was tried. Each spin's resistivity is fitted alone, and the two are combined in parallel, as if no spin flipped. PBEsol comes first, since r²SCAN tends to overestimate metals' moments. Since weak moments are easily lost, each run's charge first settled without spin, and moments of 0.8 μB on each Co then had 20 steps of plain mixing, before Pulay's. The atoms' relaxation lacked that care, and may have had smaller moments or none. The perfect crystal was run without spin, though r²SCAN gives it moments in some of our other runs. A periodic cell conducts perfectly by itself, so each one's conductivity, as a mean over directions, was summed with an added scattering rate η of 0.1 to 0.5 eV (a Lorentzian's half width), and fitted to 1/(ρ + aη) + cη. The result is the cells' mean ρ, and the extrapolation is our own. The atoms are at rest, so it leaves out phonons, as well as grain boundaries, surfaces, spin–orbit coupling and localisation beyond the cell.", "structures found by": "Three supercells of different shapes each had 106 Co and 106 Al sites. In each, 13 random Al atoms were taken out. Each cell was shaken and relaxed on the learned potential PET-MAD, and PBEsol then relaxed its atoms and its cell. The disorder is frozen in, and wasn't annealed. We didn't calculate whether the crystal would hold so much, or would hold it in this form, so a real film may instead have other defects, clusters or a second phase.", "our tests": "We compared about 680 of our results with about 3 defects for each 100 sites, in PBEsol, with the dilute limit by another method and program, which they needn't match exactly. In hosts with ample carriers, about 530 defects with no spin gave a median of 0.99 times that limit, with four fifths between 0.78 and 1.22 times, and all between 0.3 and 2.5. Another 70 weak scatterers, whose limit is under 5 µΩ·cm, gave 0.8 to 2.3 times, and 34 that were run with spin 0.2 to 1.9. In semimetals and other hosts with few carriers, 46 gave 0.1 to 3.3 times. That leaves out the cases that we call unresolved and ten whose guests lay in another place, and no larger amount was compared. The functionals share these errors, so their spread is no bound on them.", "lab check": "This method narrowly passed its lab check on crystals. r²SCAN (or PBEsol, for three with moments) was off by a factor of 1.32 on average, where our limit for passing is 1.35, against the measured residual resistivities of 21 crystals with 2 to 26% of vacancies or solutes. It gave 0.6 to 1.3 times the measured value, but 3.5 times for one nitride whose perfect crystal is unstable. It put in the right order all ten pairs that differ only in amount, and whose measured values differ by over 20%. None had interstitials or exchanged atoms, and none was of NiAl, TiN, Ru, Mo, Rh or Ir.", "doubts": ["Its moments began parallel, and its electrons' spins never flip. Unaligned moments or spin–orbit coupling could raise the value. r²SCAN tends to overestimate metals' moments.", "Some of these results are doubtful; see the notes after them."], "results": {"PBEsol": {"the residual resistivity, in µΩ·cm": 50.5, "the same from each cell alone, µΩ·cm": [44.3, 41.8, 65.3], "the same from η of 0.2 to 0.6 eV, µΩ·cm": 58.7, "the same for each spin alone, along the starting moments and against them, as a mean over the cells with spin, µΩ·cm": [81, 130], "the same for the perfect crystal, which should give zero, µΩ·cm": 3.5, "states at the Fermi level, per eV and atom": 0.46, "the perfect crystal's states there": 0.36, "mean and largest size of an atom's moment, μB": [0.03, 1.31], "each cell's net moment and the sum of its atoms' moments' sizes, μB": [[10.1, 10.8]]}, "r²SCAN": {"the residual resistivity, in µΩ·cm": 56.5, "the same from each cell alone, µΩ·cm": [48.3, 52.6, 68.5], "the same from η of 0.2 to 0.6 eV, µΩ·cm": 64.3, "the same for each spin alone, along the starting moments and against them, as a mean over the cells with spin, µΩ·cm": [96, 140], "the same for the perfect crystal, which should give zero, µΩ·cm": 3.5, "states at the Fermi level, per eV and atom": 0.33, "mean and largest size of an atom's moment, μB": [0.12, 1.76], "each cell's net moment and the sum of its atoms' moments' sizes, μB": [[7.4, 19.4], [8.9, 21.8], [16.7, 31.3]]}, "LDA": {"the residual resistivity, in µΩ·cm": 51.0, "the same from each cell alone, µΩ·cm": [44.4, 42.6, 66.0], "the same from η of 0.2 to 0.6 eV, µΩ·cm": 59.0, "the same for each spin alone, along the starting moments and against them, as a mean over the cells with spin, µΩ·cm": [84, 130], "the same for the perfect crystal, which should give zero, µΩ·cm": 3.2, "states at the Fermi level, per eV and atom": 0.48, "the perfect crystal's states there": 0.37, "mean and largest size of an atom's moment, μB": [0.02, 1.15], "each cell's net moment and the sum of its atoms' moments' sizes, μB": [[2.8, 2.9], [2.8, 2.8], [7.9, 8.1]]}}, "the methods' range, as % of their mean": 11, "the resistivity over the number of defects for each 100 of all the sites, µΩ·cm": {"PBEsol": 8.2, "r²SCAN": 9.2, "LDA": 8.3}, "the relaxed cells, in PBEsol": {"density, g/cm³": 6.31, "the perfect crystal's density, g/cm³": 6.36, "swelling over the perfect crystal with as many sites, % by volume (unsure by 0.5 points or more)": -3.1, "the largest principal strain of any cell against the perfect crystal, at equal volumes, % (unsure by up to 2 points)": 0.2, "rms move of the atoms from their sites, Å": 0.08, "shortest and typical distance from an atom of the first element to the nearest of the second, Å": {"Al–Al": [2.68, 2.76], "Al–Co": [2.32, 2.4], "Co–Co": [2.17, 2.74]}}, "the first cell": {"vectors, Å": [[-0.013, -11.168, 5.584], [2.786, -5.576, -11.16], [13.974, 2.808, 2.791]], "atoms, Å": [["Al", 4.26, -9.86, -7.03], ["Al", 4.18, -15.32, -4.19], ["Al", 4.17, -12.56, -4.19], ["Al", 4.2, -12.57, -1.35], ["Al", 4.2, -9.8, -4.2], ["Al", 4.22, -9.8, -1.35], ["Al", 4.18, -9.73, 1.45], ["Al", 4.17, -9.73, 4.17], ["Al", 4.21, -6.96, -7.05], ["Al", 4.21, -6.98, -4.19], ["Al", 4.2, -6.99, -1.35], ["Al", 4.14, -7.0, 4.12], ["Al", 4.24, -4.15, -6.98], ["Al", 4.24, -4.18, -4.18], ["Al", 4.21, -4.16, -1.37], ["Al", 6.96, -9.8, -7.03], ["Al", 4.21, -12.56, 1.42], ["Al", 4.19, -1.4, -1.41], ["Al", 4.18, -1.39, 1.39], ["Al", 6.96, -15.27, -4.23], ["Al", 6.98, -12.54, -1.37], ["Al", 6.98, -9.86, -4.22], ["Al", 6.99, -9.78, -1.37], ["Al", 7.03, -9.81, 1.47], ["Al", 6.94, -9.69, 4.2], ["Al", 6.96, -6.97, -7.01], ["Al", 6.98, -6.99, -4.17], ["Al", 6.95, -6.97, -1.36], ["Al", 7.02, -7.01, 1.41], ["Al", 9.76, -12.56, -4.2], ["Al", 6.96, -4.17, -6.98], ["Al", 6.94, -4.19, -1.37], ["Al", 6.97, -4.18, 1.39], ["Al", 6.9, -4.3, 4.14], ["Al", 6.98, -1.39, -1.39], ["Al", 7.0, -1.36, 1.36], ["Al", 9.72, -6.96, -6.98], ["Al", 6.99, -9.74, 6.93], ["Al", 9.71, -12.54, -1.36], ["Al", 9.73, -9.8, -4.18], ["Al", 9.75, -9.75, 1.45], ["Al", 9.74, -6.98, -4.18], ["Al", 9.75, -6.99, -1.41], ["Al", 9.77, -7.0, 1.41], ["Al", 9.77, -6.97, 4.2], ["Al", 12.54, -12.54, -4.16], ["Al", 9.7, -4.13, -6.95], ["Al", 9.72, -4.15, -4.17], ["Al", 9.72, -4.1, -1.44], ["Al", 9.76, -4.17, 1.4], ["Al", 9.75, -4.19, 4.19], ["Al", 9.71, -1.36, -4.14], ["Al", 9.77, -1.36, 1.36], ["Al", 12.55, -6.96, -6.97], ["Al", 9.77, 1.45, 1.36], ["Al", 12.56, -12.53, -1.38], ["Al", 12.54, -9.79, -4.17], ["Al", 12.54, -9.77, -1.39], ["Al", 12.54, -9.77, 1.43], ["Al", 12.56, -9.75, 4.2], ["Al", 12.53, -6.99, -4.17], ["Al", 12.55, -6.98, -1.39], ["Al", 12.54, -7.0, 1.4], ["Al", 12.62, -6.96, 4.21], ["Al", 12.6, -6.98, 7.01], ["Al", 12.56, -4.15, -6.97], ["Al", 12.55, -4.14, -4.18], ["Al", 12.56, -4.16, -1.39], ["Al", 12.57, -4.18, 1.39], ["Al", 12.59, -4.19, 4.2], ["Al", 15.41, -9.79, -4.19], ["Al", 12.52, -1.33, -4.17], ["Al", 12.54, -1.37, -1.38], ["Al", 12.55, -1.34, 1.38], ["Al", 12.59, -1.38, 4.2], ["Al", 12.58, 1.43, 1.38], ["Al", 15.38, -4.14, -6.97], ["Al", 15.37, -9.79, -1.4], ["Al", 15.37, -9.75, 1.41], ["Al", 1.39, -12.53, 1.41], ["Al", 15.39, -6.96, -4.2], ["Al", 15.39, -6.98, -1.41], ["Al", 1.41, -9.76, -1.33], ["Al", 1.41, -9.72, 4.2], ["Al", 15.39, -4.15, -4.21], ["Al", 15.38, -4.18, -1.4], ["Al", 1.43, -6.97, -1.35], ["Al", 1.39, -6.99, 1.39], ["Al", 15.39, -1.39, -4.24], ["Al", 1.4, -4.19, -4.18], ["Al", 1.43, -4.19, -1.34], ["Al", 1.41, -4.18, 1.39], ["Al", 1.4, -1.38, -1.32], ["Co", 0.01, -5.61, 2.79], ["Co", 2.8, -5.57, -11.09], ["Co", 2.79, -13.95, -5.57], ["Co", 2.78, -13.96, -2.78], ["Co", 2.81, -11.18, -5.61], ["Co", 2.79, -11.16, -2.77], ["Co", 2.78, -11.15, 0.05], ["Co", 2.76, -11.15, 2.79], ["Co", 2.82, -8.36, -8.39], ["Co", 2.82, -8.37, -5.6], ["Co", 2.81, -8.38, -2.79], ["Co", 2.81, -8.38, 0.07], ["Co", 2.71, -8.34, 2.74], ["Co", 2.82, -5.56, -8.43], ["Co", 2.81, -5.57, -5.58], ["Co", 2.81, -5.58, -2.79], ["Co", 2.89, -5.58, 0.09], ["Co", 2.95, -5.61, 2.57], ["Co", 2.79, -2.8, -5.56], ["Co", 2.78, -2.8, -2.79], ["Co", 2.81, -2.78, 0.06], ["Co", 2.8, 0.0, 0.02], ["Co", 5.56, -13.85, -5.58], ["Co", 5.61, -13.89, -2.82], ["Co", 5.58, -11.26, -5.59], ["Co", 5.59, -11.2, -2.79], ["Co", 5.62, -11.18, 0.08], ["Co", 5.6, -11.18, 2.8], ["Co", 5.59, -8.37, -8.45], ["Co", 5.59, -8.39, -5.59], ["Co", 5.58, -8.39, -2.79], ["Co", 5.58, -8.37, 0.05], ["Co", 5.6, -8.29, 2.78], ["Co", 5.56, -8.27, 5.57], ["Co", 5.58, -5.56, -8.42], ["Co", 5.61, -5.57, -5.57], ["Co", 5.6, -5.57, -2.81], ["Co", 5.5, -5.58, 0.11], ["Co", 5.43, -5.64, 2.59], ["Co", 5.7, -2.78, -5.47], ["Co", 5.67, -2.79, -2.86], ["Co", 5.57, -2.79, 0.04], ["Co", 5.57, -2.8, 2.75], ["Co", 5.58, 0.02, -0.01], ["Co", 8.33, -13.91, -2.82], ["Co", 8.34, -11.27, -5.6], ["Co", 8.37, -11.17, -2.77], ["Co", 8.38, -11.14, 0.02], ["Co", 8.54, -11.15, 3.04], ["Co", 8.35, -8.39, -5.6], ["Co", 8.37, -8.41, -2.78], ["Co", 8.41, -8.41, -0.03], ["Co", 8.39, -8.36, 2.88], ["Co", 8.38, -8.34, 5.52], ["Co", 8.38, -5.54, -8.4], ["Co", 8.33, -5.56, -5.56], ["Co", 8.33, -5.55, -2.8], ["Co", 8.39, -5.57, 0.0], ["Co", 8.37, -5.6, 2.79], ["Co", 8.25, -2.77, -5.47], ["Co", 8.19, -2.77, -2.92], ["Co", 8.39, -2.76, -0.01], ["Co", 8.36, -2.78, 2.8], ["Co", 8.45, 0.03, -0.1], ["Co", 11.14, -13.94, -2.76], ["Co", 11.13, -11.17, -5.61], ["Co", 11.11, -11.14, -2.75], ["Co", 11.1, -11.12, -0.02], ["Co", 11.07, -11.14, 2.9], ["Co", 11.12, -8.38, -5.6], ["Co", 11.13, -8.4, -2.78], ["Co", 11.13, -8.4, -0.02], ["Co", 11.15, -8.37, 2.84], ["Co", 11.16, -8.35, 5.57], ["Co", 11.15, -5.54, -8.35], ["Co", 11.14, -5.56, -5.57], ["Co", 11.15, -5.56, -2.79], ["Co", 11.15, -5.57, -0.01], ["Co", 11.17, -5.57, 2.79], ["Co", 11.17, -5.57, 5.59], ["Co", 11.14, -2.76, -5.57], ["Co", 11.14, -2.75, -2.77], ["Co", 11.14, -2.77, -0.02], ["Co", 11.17, -2.77, 2.8], ["Co", 11.1, 0.04, -0.07], ["Co", 11.16, 0.02, 2.81], ["Co", 13.96, -13.92, -2.76], ["Co", 13.98, -11.17, -2.77], ["Co", 13.97, -11.16, 0.0], ["Co", 13.97, -11.16, 2.81], ["Co", 13.95, -8.37, -5.57], ["Co", 13.97, -8.37, -2.8], ["Co", 13.97, -8.36, 0.0], ["Co", 13.98, -8.35, 2.81], ["Co", 14.01, -8.34, 5.57], ["Co", 13.95, -5.57, -5.57], ["Co", 13.97, -5.57, -2.8], ["Co", 13.98, -5.58, 0.0], ["Co", 13.97, -5.58, 2.79], ["Co", 14.04, -5.58, 5.57], ["Co", 13.96, -2.74, -5.59], ["Co", 13.98, -2.76, -2.79], ["Co", 13.98, -2.77, 0.02], ["Co", 13.95, -2.77, 2.78], ["Co", 14.0, 0.01, 0.01], ["Co", 13.97, 0.02, 2.81]]}, "notes_on_the_results": {"doubts": ["A relaxation stopped early, with forces of up to 0.26 eV/Å and pressures of up to 0.2 GPa."]}, "run_times": ["relaxations with the learned potential PET-MAD, and not DFT, 4 runs (199 to 212 atoms): 24 to 36 s each on 4 vCPUs (AMD EPYC, Intel Xeon).", "PBEsol test for moments, in VASP, 4 runs (199 to 212 atoms): 1,461 to 1,846 s each on 32 vCPUs (AMD EPYC, Intel Xeon).", "PBEsol relaxation, in VASP, 12 runs (199 to 212 atoms): 513 to 12,433 s each on 32 vCPUs (AMD EPYC, Intel Xeon).", "r²SCAN single point with optical matrix elements, in VASP, 6 runs (199 to 212 atoms): 1,456 to 15,195 s each on 32 vCPUs (AMD EPYC, Intel Xeon).", "PBEsol single point with optical matrix elements, in VASP, 6 runs (199 to 212 atoms): 1,378 to 7,069 s each on 32 vCPUs (AMD EPYC, Intel Xeon).", "LDA single point with optical matrix elements, in VASP, 6 runs (199 to 212 atoms): 1,866 to 22,187 s each on 32 vCPUs (AMD EPYC, Intel Xeon)."]}